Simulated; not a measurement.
{"formula": "Sc4O", "space_group": "Pm-3m", "property": "magnetic ground state among collinear orders", "method": {"name": "r²SCAN", "program": "dft", "known_error": "On metals with no moment on V to Ni or in an f shell in our tests, it told rightly whether a magnet has a net moment or is an antiferromagnet in 4 of 7, gave moments to 7 of 18 that have no magnetic order, and made weak magnets' moments several times too large. Its competing phases and elements may have used any of our builds. Put on one zero, their energies agreed within 0.13 meV per atom in nine of ten, but about one magnetic run in fifty ended in another state."}, "notes": ["The moments are spins alone, and a site's is that within a sphere whose radius is about 0.4 of its atom's shortest bond.", "A label such as Sc1 counts that element's sites, in the structure's order.", "r²SCAN can give a metal moments that are too large, or that the real one lacks, and can choose the wrong order."], "caution": "Some of these results are doubtful; see the notes after them.", "structure": {"cell": {"a": 4.568}, "sites": [["Sc", "1a", 0, 0, 0], ["Sc", "3c", 0, 0.5, 0.5], ["O", "1b", 0.5, 0.5, 0.5]], "relaxed_in": "r²SCAN", "starting_structure": "a calculated one from the Alexandria database"}, "values": {"magnetic_order": "ferromagnetic", "kind_of_order_is_decided_in_this_method": true, "net_moment_μB_per_formula_unit": 3.45, "magnetisation_T": 0.42, "site_moments_μB": {"Sc1": 0.72, "Sc2": 0.32}, "spin_polarisation_at_fermi_level_percent": -7, "list_of_orders": [{"order": "parallel spins", "energy_meV_per_magnetic_atom": 0}, {"order": "spins opposed in 1/3 of the Sc1–Sc1 pairs at 4.57 Å and all of the bridged Sc2–Sc2 pairs at 4.57 Å (0.2 to 0.8 μB on only half of the Sc)", "energy_meV_per_magnetic_atom": 65}, {"order": "spins opposed in all of the Sc1–Sc1 pairs at 4.57 Å (0.2 μB on only 1/4 of the Sc)", "energy_meV_per_magnetic_atom": 232}]}, "ground_state": {"method": "r²SCAN", "program": "dft", "energy_above_hull_meV_per_atom": 88}, "notes_on_the_results": {"notes": ["By their coarse meshes of k-points, the list's energies can be several meV off.", "The polarisation is averaged over about 0.1 eV, and is negative since it favours the minority spin.", "Another structure of this formula, one from Alexandria in space group Cmce, lies 68 meV per atom below the crystal.", "The pairs that O bridges at over 140° are Sc–O–Sc at 4.57 Å (180°).", "This is the lowest state found from nine collinear starts. The list's distances and energies, per magnetic atom, are from rougher runs with fewer k-points, on the structure relaxed from parallel spins. With the two compared states relaxed and with the full k-points, the best other state lies 52 meV per magnetic atom higher. Most of the moment lies outside the spheres of the atoms that count as magnetic, so these energies aren't couplings between those atoms' spins. The list leaves out the state without moments, which lies at +241. The atoms that count as magnetic here are 1/4 of the Sc."]}}